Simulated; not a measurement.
{"formula": "CaW2Al4", "space_group": "I4/mmm", "property": "orbital make-up of the electronic states", "method": {"name": "r²SCAN, with Löwdin's projections of the states", "program": "our DFT code", "known_error": "In our tests on 61 crystals, our DFT code and VASP agreed within 0.05 eV on a centre and 1 point on a share nine times in ten, but another choice of orbitals often changes a share by 10 to 60% of itself, and typically moves a centre by 0.1 eV, or by 0.3 for an early metal's d and 0.7 for a metal's p."}, "notes": ["Our DFT code projects the states on free atoms' orbitals, made orthogonal by Löwdin's method, and our own script averages over energy, so counts and shares are approximate.", "A shell's centre is the mean energy of the middle 80% of its filled states, over all its element's atoms, and its marks are the means around their 10% and 90% points. Its count includes its share of the bonds, so a formally empty shell has one too.", "Energies are from the Fermi level, and states are counted down to −17 eV. A shell may have gaps between its marks, so its centre is a mean and needn't be a level. Weight in a distant band can pull a mark far out, and the centre too.", "Densities of states are of both spins, and are converged to about 5%, except beside narrow peaks and in dips. Those at the Fermi level are averaged over about 0.1 eV, so beside a steep edge they take in its tail.", "The rest of the states lies in shells that aren't named, such as most elements' outer s, or in no orbital, as between the atoms. Most metals' empty p shells aren't projected on, so their neighbours' counts and shares take in part of that weight.", "The empty d shell of Ca is projected on for the shares, and not for the counts.", "The d shell of Ca is wide enough to take in part of the neighbours' states, so its weight at the Fermi level can be too high.", "These states are calculated without spin–orbit coupling, which would split W 5d."], "values": {"filled_shells": {"W 5d": {"electrons_per_atom": 5.2, "centre_eV": -2.27, "lower_mark_eV": -4.8, "upper_mark_eV": -0.5}, "Al 3p": {"electrons_per_atom": 2.4, "centre_eV": -3.2, "lower_mark_eV": -6.9, "upper_mark_eV": -0.9}}, "states_at_the_fermi_level_per_eV_per_atom": 0.51, "mean_states_per_eV_per_atom_in_ranges_from_the_fermi_level": {"−1.5 to 0 eV": 0.59, "−0.3 to 0 eV": 0.44, "0 to 0.3 eV": 0.45, "0 to 1.5 eV": 0.34}, "shares_at_the_fermi_level_percent": {"W 5d": 66, "Al 3p": 17, "Ca 3d": 6, "the rest": 11}, "states_at_the_fermi_level_per_eV_per_atom_of_its_element": {"Ca 3d": 0.22, "W 5d": 1.17, "Al 3p": 0.15}}, "structure": {"cell": {"a": 6.739, "c": 5.324}, "sites": [["Ca", "2a", 0, 0, 0], ["W", "4d", 0, 0.5, 0.25], ["Al", "8h", 0.3041, 0.3041, 0]], "relaxed_in": "r²SCAN", "starting_structure": "a calculated one, made by putting other elements into a structure from the Materials Project or the Crystallography Open Database and relaxing it with the learned potential PET-OMat"}, "ground_state": {"method": "r²SCAN", "program": "our DFT code", "energy_above_hull_meV_per_atom": 46, "magnetic_order": "none"}, "notes_on_the_results": {"notes": ["Within 1.5 eV of the Fermi level the density of states, per eV and atom and averaged over about 0.1 eV, is highest (1.17) at the lower end of that range. Within 1.5 eV of the Fermi level it is lowest (0.27) at +0.55 eV."]}, "run_times": {"this_property": ["Our DFT code, r²SCAN single point with density of states, 2 runs (7 atoms, 9×9×9 k-mesh, 16×16×16 k-mesh for the density of states): 10 to 11 s each on 16 vCPUs (AMD EPYC).", "Of these, the runs added for the analysis of the shells (methods run: r²SCAN) used 2.9 vCPU-minutes.", "Of these, the runs added for the analysis of the Fermi level (methods run: r²SCAN) used 2.7 vCPU-minutes.", "A calculation may also rest on runs that weren't added for it."]}}